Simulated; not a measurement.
{"formula": "SrLaMg", "space_group": "I4mm", "property": "magnetic ground state among collinear orders", "method": {"name": "r²SCAN", "program": "dft", "known_error": "On metals with no moment on V to Ni or in an f shell in our tests, it told rightly whether a magnet has a net moment or is an antiferromagnet in 4 of 7, gave moments to 7 of 18 that have no magnetic order, and made weak magnets' moments several times too large. Its competing phases and elements may have used any of our builds. Put on one zero, their energies agreed within 0.13 meV per atom in nine of ten, but about one magnetic run in fifty ended in another state."}, "notes": ["The moments are spins alone, and a site's is that within a sphere whose radius is about 0.4 of its atom's shortest bond."], "caution": "Some of these results are doubtful; see the notes after them.", "structure": {"cell": {"a": 3.982, "c": 14.592}, "sites": [["Sr", "2a", 0, 0, 0], ["La", "2a", 0, 0, 0.2874], ["Mg", "2a", 0, 0, 0.6545]], "relaxed_in": "r²SCAN", "starting_structure": "a calculated one from the Alexandria database"}, "values": {"magnetic_order": "antiferromagnetic", "kind_of_order_is_decided_in_this_method": true, "net_moment_μB_per_formula_unit": 0.0, "site_moments_μB": {"La": [0.24, -0.24], "Mg": [0.03, -0.03]}}, "ground_state": {"method": "r²SCAN", "program": "dft", "energy_above_hull_meV_per_atom": 92}, "notes_on_the_results": {"notes": ["By their coarse meshes of k-points, the list's energies can be several meV off.", "Spins are parallel out to 5.63 Å, and opposed in all of the La–La pairs at 7.82 Å and in none at 7.96 Å. The spins form alternating (001) layers, 7.3 Å apart. DFT often gives a metal weak moments that the real one lacks, so this one's may not be real.", "This is the lowest state found from six collinear starts. The list's distances and energies, per La, are from rougher runs with fewer k-points, on the structure relaxed from parallel spins. With the two compared states relaxed and with the full k-points, this state lies 7.4 meV per La below parallel spins."]}}